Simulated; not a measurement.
{"formula": "BaNi3(CO3)4", "space_group": "R32", "property": "Bader charges", "method": {"name": "r²SCAN+U (U = 2.4 eV on Ni), with Bader's analysis of the density", "program": "our DFT code", "known_error": "In our tests on over 100 crystals, our DFT code's and VASP's mean charges of an element differed by 0.01 e in the median, and by about 0.3 e at most, in perchlorates, where our DFT code's match a calculation with all the electrons."}, "notes": ["A Bader charge is not an oxidation state: in a salt it's usually smaller, and in an alloy it also counts how the atoms share the space.", "Our own script averages the atoms' charges, and gives any maximum of the density on a bond between two like atoms of a non-metal or metalloid to those atoms.", "The remaining notes are on the crystal's structure and ground state.", "In our tests on oxides of divalent Mn or Ni, the gap in r²SCAN with a U was mostly too narrow, by up to 1.8 eV.", "r²SCAN+U can choose the wrong magnetic order, or give one to a crystal that really has none."], "structure": {"cell": {"a": 9.6, "c": 8.046}, "sites": [["Ba", "3a", 0, 0, 0], ["Ni", "9d", 0.5484, 0, 0], ["C", "3b", 0, 0, 0.5], ["C", "9e", 0.4496, 0, 0.5], ["O", "9e", 0.5863, 0, 0.5], ["O", "9e", 0.8652, 0, 0.5], ["O", "18f", 0.0115, 0.2146, 0.2013]], "relaxed_in": "r²SCAN+U (U = 2.4 eV on Ni)", "starting_structure": "a calculated one from the Alexandria database"}, "values": {"mean_charges_e": {"Ba": 1.65, "Ni": 1.45, "C": 2.36, "O": -1.29}, "mean_basin_volumes_Å3": {"Ba": 21.2, "Ni": 9.2, "C": 3.0, "O": 12.8}}, "ground_state": {"method": "r²SCAN+U", "program": "our DFT code", "energy_above_hull_meV_per_atom": 66, "magnetic_order": "antiferromagnetic"}, "run_times": {"this_property": ["Our DFT code, r²SCAN+U single point with Bader charges (40 atoms, 108 k-points, spin-polarised): 56 s on 16 vCPUs (AMD EPYC)."]}}